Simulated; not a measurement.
{"formula": "Y3GeO2", "space_group": "Immm", "property": "optical response and colour of a metal", "method": {"name": "r²SCAN", "program": "dft", "known_error": "In our tests on 21 metals, its reflectance near 633 nm missed the measured one by 4 percentage points in the median, but by 19 to 28 in copper, TiN and AuAl₂, and in an earlier test by 38 in VN."}, "notes": ["The spectrum is that of independent particles, without local fields or spin–orbit coupling. The free electrons' damping isn't calculated, but taken as 0.1 eV. The transitions between bands are smeared by 0.1 eV, and their lifetimes, which would smooth peaks and dips, are left out.", "A reflectance is a flat surface's at normal incidence, and the colour is that of its mirror reflection in daylight. They and ε are means over polarisations. The film is free-standing and has that mean ε, and the sunlight is AM1.5G. The sphere is far smaller than the wavelength, and a value for a range is a mean over photon energy.", "The lowest plasmon is taken as the first energy at which ε₁ rises through zero with an ε₂ under 2, or under 5 if that zero is sharp. The strongest peak of energy loss can lie far higher. Over 8 eV ε₁ often grazes zero, so the plasmon can be many eV wide, and another zero could have counted. Its energy hasn't been tested against measurement."], "structure": {"cell": {"a": 3.572, "b": 5.431, "c": 10.937}, "sites": [["Y", "2a", 0, 0, 0], ["Y", "4i", 0, 0, 0.3085], ["Ge", "2d", 0.5, 0, 0.5], ["O", "4j", 0.5, 0, 0.1633]], "relaxed_in": "r²SCAN", "starting_structure": "a guess, made by putting other elements into a structure that a learned potential had relaxed, and scaling its cell"}, "values": {"unscreened_plasma_energy_of_free_electrons_eV": 4.09, "least_unscreened_plasma_energy_over_polarisations_eV": 3.35, "polarisation_of_plasmon_and_onset": "along b", "lowest_plasmon_eV": 11.03, "interband_onset_eV": null, "reflectance_percent": {"450 nm": 33, "550 nm": 32, "633 nm": 35, "650 nm": 35}, "permittivity_at_633_nm": {"ε1": 1.8, "ε2": 5.7}, "interband_ε2": {"0.5 eV": 27, "0.75 eV": 15, "1 eV": 9.3, "1.25 eV": 8.8, "1.5 eV": 7.6, "2 eV": 5.6, "3 eV": 7.1, "5 eV": 4.6}, "colour_CIELAB": {"L*": 63, "a*": 3, "b*": -1, "C*": 3}, "sunlight_absorbed_by_an_opaque_piece_percent": 54, "daylight_through_a_10_nm_film_percent": 55, "width_of_hyperbolic_range_eV": 0.0, "absorption_of_a_small_sphere_in_water_um2_per_um3": {"400 to 700 nm": 22, "700 to 1350 nm": 14}, "mean_interband_ε2_from_800_to_2500_nm": 12}, "ground_state": {"method": "r²SCAN", "program": "dft", "energy_above_hull_meV_per_atom": 353, "magnetic_order": "none"}, "notes_on_the_results": {"notes": ["The free electrons' plasma energy is 4.09 eV (4.4 along a, 4.5 along b and 3.4 along c). The plasmon is given for light polarised along b, where the crystal conducts best. That polarisation's ε₁ first rises through zero at 1.49 eV, but with an ε₂ of 3.6 that is too damped to count as a plasmon. With such a loss a zero counts only if its width is under a fifth of its energy, and this one's width is 0.43 eV. The lowest zero that is sharp, or has little loss, is the plasmon at 11.03 eV.", "Up to 8 eV, the mean ε₂ of the transitions between bands has a local peak of 7.6 at 2.8 eV. For light polarised along b, the ε₂ of the transitions between bands is already over 1 at 0.3 eV, the lowest energy that is looked at, so no onset is given. A clear window, in which it stays under 1 just above the plasmon, is looked for only where the plasmon lies under 5 eV.", "At 633 nm, by axis, ε is −3.5 + 5.8i along a, 5.8 + 5.1i along b and 3.1 + 6.2i along c. Depending on the polarisation, it reflects 50% along a, 25% along b and 28% along c, a contrast of 25 points.", "The absorption of a small sphere of it in water has no strong, clear peak between 0.5 and 5 eV, but rises to 48 μm² per μm³ by 5 eV. The sphere's plasmon needs ε₁ near −3.5 and a small ε₂.", "From 1.49 eV to 2.46 eV, ε₁ is negative for one polarisation and positive for another, and that is the widest of several such stretches. But to count as hyperbolic it has to be larger in size than ε₂ in both, and no such range is 0.05 eV wide. Within that stretch it comes nearest at 1.80 eV, where ε is −5.9 + 7.4i along a, 4.6 + 3.9i along b and 1.5 + 6.3i along c."]}, "run_times": {"this_property": ["r²SCAN single point with independent-particle optics (6 atoms, 540 k-points, 47 empty bands): 12 min on 4 vCPUs (AMD EPYC)."]}}